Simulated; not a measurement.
{"formula": "Mn5Pd6Al", "space_group": "Immm", "property": "altermagnetism and spin splitting", "method": {"name": "r²SCAN", "program": "dft", "known_error": "Its classing of a given order agreed with a second analysis for all 137 antiferromagnets in our tests, so it is as sure as the calculated order and structure."}, "notes": ["The remaining notes are on the crystal's structure and ground state.", "r²SCAN can give a metal moments that are too large, or that the real one lacks, and can choose the wrong order.", "r²SCAN's large moments on Mn made several metals' volumes over 5% too large in our tests."], "caution": "The crystal's structure or ground state is in some doubt; see the notes after the results.", "values": {"is_altermagnet": false, "largest_spin_moment_within_a_sphere_μB": 4.15}, "structure": {"cell": {"a": 4.059, "b": 7.125, "c": 12.18}, "sites": [["Mn", "2a", 0, 0, 0], ["Mn", "4i", 0, 0, 0.3252], ["Mn", "4j", 0.5, 0, 0.1619], ["Pd", "4h", 0, 0.2344, 0.5], ["Pd", "8l", 0, 0.2568, 0.1652], ["Al", "2d", 0.5, 0, 0.5]], "relaxed_in": "r²SCAN", "starting_structure": "a calculated one from the Alexandria database"}, "ground_state": {"method": "r²SCAN", "program": "dft", "energy_above_hull_meV_per_atom": 25, "magnetic_order": "antiferromagnetic"}, "notes_on_the_results": {"notes": ["In the calculated order, spins are opposed in all of the Mn1–Mn3 pairs at 2.83 Å and in all of the Mn2–Mn3 pairs at 2.84 Å. An element's sites are numbered as they come in the structure. The real crystal's pattern can be another.", "It isn't an altermagnet, since a translation takes one spin's atoms to the other's, which makes the two spins' bands the same at every k-point. None of the orders that were searched is one.", "The remaining notes are on the crystal's structure and ground state.", "The crystal's relaxation moved far from the starting structure."]}}